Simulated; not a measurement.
{"formula": "Y3IrGa5", "space_group": "P-62m", "property": "relaxed structure and formation energy", "method": {"name": "r²SCAN", "program": "dft", "known_error": "On alloys and other crystals with few anions or none in our tests, it missed measured formation enthalpies by 0.05 eV per atom and volumes by 1.5% on average. Its competing phases and elements may have used any of our builds. Put on one zero, their energies agreed within 0.13 meV per atom in nine of ten, but about one magnetic run in fifty ended in another state."}, "notes": ["A learned potential took the relaxation's first steps, and DFT finished it. No distortion of lower symmetry was looked for, except any that an order of spins or orbitals brings, so the crystal may be unstable against one.", "The values with spin–orbit coupling rest on a further run, with no atom moved. All the others leave it out.", "The hull is built from a list of measured and predicted phases of these elements, in the same method. Most of those were relaxed by a learned potential and then loosely by DFT, which in a few left the potential's cell as it was.", "In our tests the cohesive energies of 22 transition metals missed by 0.4 eV per atom on average, and a compound carries its elements' errors in proportion.", "The states at the Fermi level are averaged over about 0.1 eV.", "A label such as Ga1 counts that element's sites, in the structure's order.", "The formation energy is relative to hcp Y (ferromagnetic in r²SCAN, unlike the real metal; the moments lower that metal by about 40 meV per Y atom), fcc Ir and α-Ga.", "Our list of phases has no other structure of this formula, so none was compared."], "structure": {"cell": {"a": 6.921, "c": 4.271}, "sites": [["Y", "3f", 0.4132, 0, 0], ["Ir", "1a", 0, 0, 0], ["Ga", "2d", "1/3", "2/3", 0.5], ["Ga", "3g", 0.766, 0, 0.5]], "relaxed_in": "r²SCAN", "before_relaxation": {"source": "a guess, made by putting other elements into another crystal's structure, and relaxing or resizing it with learned potentials", "space_group": "P-62m", "cell": {"a": 6.931, "c": 4.242}, "sites": [["Y", "3f", 0.4159, 0, 0], ["Ir", "1a", 0, 0, 0], ["Ga", "2d", "1/3", "2/3", 0.5], ["Ga", "3g", 0.7688, 0, 0.5]]}}, "values": {"formation_energy_eV_per_atom": -0.837, "energy_above_hull_meV_per_atom": 0, "cohesive_energy_eV_per_atom": 4.58, "band_gap_eV": 0.0, "states_at_fermi_level_per_eV_per_atom": 0.29, "unenhanced_sommerfeld_coefficient_mJ_per_K2_per_mol_of_atoms": 0.68, "density_g_per_cm3": 7.57, "volume_Å3_per_atom": 19.69, "magnetic_order": "none", "formation_energy_with_spin_orbit_eV_per_atom": -0.835, "band_gap_with_spin_orbit_eV": 0.0, "states_at_fermi_level_with_spin_orbit_per_eV_per_atom": 0.29, "dimensions_of_bonding": 3, "is_polar": false, "nearest_neighbours_Å": {"Ir–Ga": 2.68, "Ga–Ga": 2.72, "Y–Ir": 2.86}, "neighbours": {"Y": "1 Ir at 2.86 Å, 10 Ga (4 at 2.99, 2 at 3.24 and 4 at 3.28 Å) and 4 Y at 3.61 Å", "Ir": "6 Ga at 2.68 Å and 3 Y at 2.86 Å", "Ga1": "3 Ga at 2.72 Å and 6 Y at 2.99 Å", "Ga2": "2 Ir at 2.68 Å, 4 Ga (2 at 2.72 and 2 at 2.81 Å) and 6 Y (2 at 3.24 and 4 at 3.28 Å)"}, "lowest_mixture_of_other_formulas": [{"formula": "YGa2", "space_group": "P6/mmm", "share_of_atoms": 0.6, "formation_energy_eV_per_atom": -0.773, "structure_is_from": "the Materials Project"}, {"formula": "Y6Ir5Ga7", "space_group": "P6_3/mcm", "share_of_atoms": 0.4, "formation_energy_eV_per_atom": -0.924, "structure_is_by_analogy": true}], "energy_above_that_mixture_meV_per_atom": -4}, "notes_on_the_results": {"notes": ["The relaxed crystal is itself among the listed phases, one built by analogy with a form of Lu₃CoGa₅.", "No lower state came from starting with parallel spins."]}, "run_times": {"relaxation_and_ground_state": ["The learned potential PET-MAD, first guess at the structure, which DFT may not use (9 atoms): 14 s on 4 vCPUs (AMD EPYC).", "r²SCAN single point, 5 runs (9 atoms): from 8 s (200 k-points, light settings) to 20 s (588 k-points) on 4 vCPUs, summing to 71 s.", "r²SCAN relaxation (9 atoms, 243 k-points, 5 steps): 19 s on 4 vCPUs (AMD EPYC).", "r²SCAN single point with band energies (9 atoms, 324 k-points, bands at 130 k-points): 14 s on 16 vCPUs (AMD EPYC).", "r²SCAN single point with density of states (9 atoms, 175 k-points, 1,400-point k-mesh for the density of states): 25 s on 4 vCPUs (Intel Xeon).", "r²SCAN+SOC single point with density of states (9 atoms, 175 k-points, 1,400-point k-mesh for the density of states): 28 s on 16 vCPUs (AMD EPYC).", "Together these used 20 vCPU-minutes."]}}